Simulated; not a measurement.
{"material": "PtSe₂ on Bi₂Te₂Se", "family": "stacked monolayers of unlike semiconductors", "design": {"first": "Bi2Te2Se", "second": "PtSe2"}, "what": "The band offsets of one monolayer on another. The barrier for an electron is the second sheet's conduction edge less the first's, and for a hole the first's valence edge less the second's. Where a sheet's two faces are of different elements, the one named last faces the other sheet. A polar sheet's free structure may be given either way up. No sheet's stability was tested. Structures are Cartesian, in Å.", "method": "The programs are VASP 6.6.1 (our patched build r9) and our DFT code, both without spin polarisation. Each free sheet is relaxed in r²SCAN+rVV10 in VASP, within its structure type, after a rough relaxation in PBEsol. Its band edges against the vacuum are from HSE06 in VASP, plus a shift by spin–orbit coupling. Its r²SCAN edges, which are given for comparison, are also VASP's, without the coupling. For Bi₂Te₂Se, the spin–orbit shift is the difference between HSE06's bands with and without the coupling, in our DFT code. That sheet's bands are then interpolated onto a finer k-mesh, with the help of r²SCAN's bands with the coupling, also from our DFT code. For PtSe₂, the spin–orbit shift is from r²SCAN in VASP. A slightly strained common cell gives the spacing, the binding and the dipole that joining makes, which is added to the offsets. The stack is relaxed in r²SCAN+rVV10 in VASP, with no dipole correction. Its binding and dipole are from single points in r²SCAN+rVV10 in our DFT code, with a dipole correction and without spin–orbit coupling. The common cell stands for a twisted or incommensurate stack, on which the spacing and binding depend. The sheets' mixing of states and screening of each other are left out, as are excitons, and an alloy is one ordered cell. The check against measurements used only VASP, with spin–orbit shifts from r²SCAN, so the steps in our DFT code are untested against measurement.", "check_against_measurements": {"summary": "No barrier for electrons was scored against a measurement in this family. Five between dichalcogenides of Mo, W or Pt were missed by 0.07 eV on average (Baranowski 2017, Li 2021, Catanzaro 2023, Zhao 2024, Zhang 2025). The one that was found for another sheet, from MoS₂ into BN, is converted from two measurements for holes that disagree (Xing 2020, Huberich 2026), and the calculation is 1.3 eV under their mean. The barrier for holes failed its check, mostly through doubtful measurements that it missed by up to 2.8 eV, as from WSe₂ into SnS₂ (Zribi 2019). It was 0.4 to 0.5 eV too small into BN from three dichalcogenides (Ulstrup 2019, Sushko 2020, Magorrian 2022), and 0.4 too large from MoSe₂ into PbI₂ (Xiao 2020). From WS₂ into GaS it is 0.97 eV, against 0.58 for stoichiometric GaS and 0.92 for a sulphur-poor film (Lu 2021). The least change below is a guess from those misses. No binding energy was checked.", "properties": {"barrier for electrons": {"bar": "unchecked", "least_change_taken_as_resolved": "0.6 eV"}}, "failed": {"barrier for holes": "an error in a change of 1.12 eV, against a bar of 0.35 and 1.07 for predicting no change, mostly through three doubtful measurements among nine"}}, "caution": "Some of these results are doubtful; see the notes after them.", "first": {"name": "Bi2Te2Se", "formula": "Bi2Te2Se", "structure_type": "five planes, like Bi₂Te₃", "edges_against_the_facing_vacuum_eV": {"r2SCAN": {"valence": -5.644, "conduction": -4.463}, "HSE06": {"valence": -5.813, "conduction": -4.451}, "HSE06_with_spin_orbit_shift": {"valence": -5.609, "conduction": -5.103}}, "edges_in_this_cell's_zone": ["0.14 Å⁻¹ from Γ", "Γ"], "gap_eV": 0.506, "least_direct_gap_eV": 0.747, "vacuum_rise_from_far_to_facing_side_eV": 0.0, "before_relaxing": {"symbols": ["Te", "Bi", "Se", "Bi", "Te"], "cell": [[4.5, 0.0, 0.0], [-2.25, 3.897114, 0.0], [0.0, 0.0, 19.19308]], "positions": [[0.0, 0.0, 7.0], [0.0, 2.598076, 8.5], [2.25, 1.299038, 9.59654], [0.0, 0.0, 10.69308], [0.0, 2.598076, 12.19308]]}, "relaxed": {"symbols": ["Te", "Bi", "Se", "Bi", "Te"], "cell": [[4.287766, 0.0, 0.0], [-2.143883, 3.713314, 0.0], [0.0, 0.0, 21.246226]], "positions": [[0.0, 0.0, 7.0], [0.0, 2.475543, 8.760946], [2.143883, 1.237771, 10.623113], [-0.0, 0.0, 12.48528], [0.0, 2.475543, 14.246226]]}}, "second": {"name": "PtSe2", "formula": "PtSe2", "structure_type": "octahedra, like CdI₂", "edges_against_the_facing_vacuum_eV": {"r2SCAN": {"valence": -5.928, "conduction": -4.34}, "HSE06": {"valence": -6.099, "conduction": -4.167}, "HSE06_with_spin_orbit_shift": {"valence": -5.895, "conduction": -4.154}}, "edges_in_this_cell's_zone": ["Γ", "0.49 Å⁻¹ from Γ"], "gap_eV": 1.741, "least_direct_gap_eV": 2.075, "vacuum_rise_from_far_to_facing_side_eV": 0.0, "before_relaxing": {"symbols": ["Se", "Pt", "Se"], "cell": [[3.6608, 0.0, 0.0], [-1.8304, 3.170346, 0.0], [0.0, 0.0, 16.888908]], "positions": [[-0.0, 2.113564, 7.0], [0.0, 0.0, 8.444454], [1.8304, 1.056782, 9.888908]]}, "relaxed": {"symbols": ["Se", "Pt", "Se"], "cell": [[3.688999, 0.0, 0.0], [-1.844499, 3.194767, 0.0], [0.0, 0.0, 16.65252]], "positions": [[-0.0, 2.129845, 7.0], [-0.0, 0.0, 8.32626], [1.844499, 1.064922, 9.65252]]}}, "alignment": "type I, with both carriers lowest in Bi₂Te₂Se", "barriers_from_first_into_second_eV": {"electron": 1.035, "hole": 0.199}, "stack": {"principal_strains": [[-0.0033, -0.0033], [0.0033, 0.0033]], "spacing_A": 3.498, "rigid_binding_meV_per_A2": 14.51, "rise_of_second_sheet_by_the_dipole_eV": 0.087, "before_relaxing": {"symbols": ["Te", "Bi", "Se", "Bi", "Te", "Te", "Bi", "Se", "Bi", "Te", "Te", "Bi", "Se", "Bi", "Te", "Se", "Pt", "Se", "Se", "Pt", "Se", "Se", "Pt", "Se", "Se", "Pt", "Se"], "cell": [[7.402353, 0.0, 0.0], [-3.701177, 6.410626, 0.0], [0.0, 0.0, 27.327746]], "positions": [[-0.0, 4.273751, 7.0], [2.467451, 4.273751, 8.760946], [1.233725, 2.136875, 10.623113], [-0.0, 4.273751, 12.48528], [2.467451, 4.273751, 14.246226], [0.0, 0.0, 7.0], [2.467451, 0.0, 8.760946], [-2.467452, 4.273751, 10.623113], [0.0, 0.0, 12.48528], [2.467451, 0.0, 14.246226], [3.701176, 2.136875, 7.0], [-1.233725, 2.136875, 8.760946], [4.934902, -0.0, 10.623113], [3.701176, 2.136875, 12.48528], [-1.233725, 2.136875, 14.246226], [0.31, 2.306876, 20.327746], [-1.540588, 3.375313, 19.001486], [5.861765, 1.238438, 17.675226], [4.011177, 2.306876, 20.327746], [2.160588, 3.375313, 19.001486], [2.160588, 1.238438, 17.675226], [-1.540588, 5.512189, 20.327746], [0.31, 0.17, 19.001486], [4.011176, 4.443752, 17.675226], [2.160588, 5.512189, 20.327746], [4.011176, 0.17, 19.001486], [0.31, 4.443752, 17.675226]]}, "relaxed": {"symbols": ["Te", "Bi", "Se", "Bi", "Te", "Te", "Bi", "Se", "Bi", "Te", "Te", "Bi", "Se", "Bi", "Te", "Se", "Pt", "Se", "Se", "Pt", "Se", "Se", "Pt", "Se", "Se", "Pt", "Se"], "cell": [[7.402353, 0.0, 0.0], [-3.701177, 6.410626, 0.0], [0.0, 0.0, 27.395223]], "positions": [[0.000136, 4.273919, 7.0], [2.467892, 4.274042, 8.765219], [1.234916, 2.135625, 10.627477], [-0.000501, 4.273702, 12.486486], [2.463536, 4.273401, 14.259415], [0.000144, 0.000145, 7.000967], [2.467258, 0.000436, 8.765069], [4.932968, 4.27366, 10.627693], [0.000535, -0.000706, 12.484933], [2.469375, -0.005968, 14.257501], [3.701352, 2.13685, 7.000019], [-1.233682, 2.136269, 8.765233], [4.936168, 0.001727, 10.627268], [3.701301, 2.13765, 12.485307], [-1.231029, 2.143882, 14.253086], [0.311411, 2.306313, 20.394433], [-1.54032, 3.375821, 19.074245], [5.858727, 1.23211, 17.760782], [4.010418, 2.3065, 20.393955], [2.16007, 3.375831, 19.074298], [2.15961, 1.246396, 17.755776], [-1.542143, 5.510081, 20.395223], [0.310261, 0.169174, 19.074557], [4.015943, 4.442909, 17.752664], [2.160191, 5.51517, 20.394758], [4.010497, 0.168619, 19.07488], [0.309085, 4.442708, 17.748348]]}}, "notes_on_the_results": {"warnings": ["One barrier is too near zero for this method to settle the type of alignment."]}, "run_times": ["HSE06 bands of a free sheet in our DFT code, on 12×12 k-points (5 atoms): 20 s on 16 vCPUs (Intel Xeon).", "HSE06 bands of a free sheet with spin–orbit coupling in our DFT code, on 12×12 k-points (5 atoms): 940 s on 16 vCPUs (Intel Xeon).", "r²SCAN bands of a free sheet with spin–orbit coupling in our DFT code, on 24×24 k-points (5 atoms): 44 s on 16 vCPUs (AMD EPYC).", "single point in r²SCAN+rVV10, in our DFT code, 3 runs (12 to 27 atoms): 21 to 24 s each on 8 vCPUs (AMD EPYC, Intel Xeon)."]}